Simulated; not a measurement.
{"step": "NH2NH* → NH2N* + H*", "face": "Cu(111)", "about": "Part of a network of reactions for the thermal atomic layer deposition of Cu on itself. The slab was cut from the crystal at rev-vdW-DF2's lattice (a = 3.608 Å), and is 6.2 Å thick, with its lowest 50% of atoms held. In rev-vdW-DF2's tests of this slab with Cl, CO and an adatom, a finer k-mesh than the energies' moved an energy of adsorption by up to 0.02 eV (1.4%), a wider cell (where the site was the same) by 0.03 eV (2.2%), and more held layers by 0.04 eV (3.0%), where the percentages are of those energies' mean size.", "method": "Plane-wave PAW DFT in our DFT code. rev-vdW-DF2 made the structures and vibrations, from starts that learned potentials proposed, and r²SCAN+rVV10, optB88-vdW and RPBE are single points on those structures. optB88-vdW is close kin to rev-vdW-DF2, so their agreement shows little, and RPBE has no dispersion, so it binds large fragments too weakly. A star marks what is adsorbed. Each fragment is alone in its cell on a clean face, where a film that grows is crowded and rough. Energies are electronic, with no zero-point energy unless they say so. The slab is Cu64, with its lowest 32 atoms held, in a cell of 0.90 nm² by 22.5 Å, with a dipole correction. Its k-mesh is 2×2 shifted for structures and 4×4 shifted for energies, which are extrapolated from a Gaussian smearing of 0.2 eV. Each energy had a search for lower electronic states. rev-vdW-DF2's also tested for a magnet, and the other methods have spin only where it found one. Wavenumbers are with the slab held still, so by the reduced mass the stretch of a bond to one of its atoms is too low, by up to about half where that atom is much the lighter. Reactants and products are each at their lowest found, and apart, from runs that aren't among those timed here. Atoms count as bonded within 1.22 times the sum of their covalent radii plus 0.1 Å, and hollows of different stacking aren't told apart.", "search": "The learned potential PET-MAD began 18 scans and 40 guesses with the bonds half made, and refined the lowest, which it also tried at 24 other places. Another learned potential climbed from 32 copies of the lowest tops. DFT tried 2 of the lowest paths, and a lower one may exist. Moves between sites and conformers are taken to be faster than the step. One calculator jumped between all these structures, which is the likely cause of any warning on its trajectory's energy.", "known_errors": ["Against 15 barriers of small molecules on Ru, Rh, Ir and NiAl, derived from measurements (three are those of functionals that match molecular beams, one of them RPBE), the mean absolute error was 0.41 eV (46% of the mean size) in rev-vdW-DF2, 0.50 (55%) in r²SCAN+rVV10, 0.35 (39%) in optB88-vdW and 0.16 (18%) in RPBE. On average rev-vdW-DF2 put the 7 from the gas 0.56 eV (77%) too low, the 5 splittings on the surface 0.29 eV (31%) too low and the 3 recombinations 0.28 eV (22%) too high. In rev-vdW-DF2, 29 differences between them of over 0.2 eV (0.87 on average) were 58% off, and 86% had the right sign. So rev-vdW-DF2 missed our pass mark (0.2 eV and 25%, with differences under 50% off and 85% right in sign). RPBE met it. Trends between faces are barely tested. No measured case had a halogen, a precursor or a large ligand, or was on Mo or a silicide.", "A random 162 steps were searched again on PET-MAD alone, about three times as hard and from another seed. In rev-vdW-DF2 its top was over 0.1 eV lower (about 14% of a typical barrier) in 24, and that much higher in 11. Only 10 of the lower ones were converged saddles that lead to the products, and those were at most 0.5 eV lower.", "As a test of the program alone, VASP made r²SCAN+rVV10 single points on the same structures for 1099 steps of smaller fragments without spin. Its barriers differed from our DFT code's by a mean 0.004 eV (0.6% of their mean size), and by at most 0.03."], "outcome": "The top is a saddle that was converged on DFT's forces, with a negative curvature along its mode. DFT relaxations from its two sides gave the structures before and after it. Those could stop at 0.05 eV/Å, so either may be a shelf and no true minimum.", "top_above_the_reactants_eV": {"rev-vdW-DF2": 1.49, "r²SCAN+rVV10": 1.58, "optB88-vdW": 1.54, "RPBE": 1.42, "range": "0.16 eV, 11% of their mean size (0.09 eV without RPBE)"}, "reaction_energy_eV": {"rev-vdW-DF2": 0.61, "r²SCAN+rVV10": 0.63, "optB88-vdW": 0.64, "RPBE": 0.52, "range": "0.12 eV, 20% of their mean size (0.03 eV without RPBE)", "signs": "agree"}, "rates": {"about": "By transition-state theory, at kT/h over the highest in free energy of the top and the two sides, with no tunnelling, diffusion or count of equivalent paths. Where two fragments meet, a constant is per site, and is to be multiplied by both coverages. The adsorbate's atoms vibrate harmonically on a rigid slab, with imaginary modes and those under 50 cm⁻¹ raised to that, which understates the entropy of what is loosely bound.", "°C": [200, 300, 400], "forward": {"rev-vdW-DF2_zero_point_change_to_the_top_eV": -0.26, "rev-vdW-DF2_prefactor_over_the_top_at_300_°C_per_s": "7.0e+13", "log10_rate_constant_per_s": {"rev-vdW-DF2": [0.6, 3.0, 4.7], "r²SCAN+rVV10": [-0.4, 2.2, 4.1], "optB88-vdW": [0.0, 2.6, 4.4], "RPBE": [1.4, 3.7, 5.3], "range": [1.8, 1.5, 1.2], "range_without_RPBE": [1.0, 0.8, 0.6]}}, "backward": {"rev-vdW-DF2_zero_point_change_to_the_top_eV": -0.05, "rev-vdW-DF2_prefactor_over_the_top_at_300_°C_per_s": "1.2e+13", "log10_rate_constant_per_s": {"rev-vdW-DF2": [4.1, 5.8, 6.9], "r²SCAN+rVV10": [3.4, 5.1, 6.4], "optB88-vdW": [4.0, 5.6, 6.8], "RPBE": [4.0, 5.6, 6.8], "range": [0.7, 0.7, 0.5], "range_without_RPBE": [0.7, 0.7, 0.5]}}}, "in_rev-vdW-DF2": {"apart": {"NH2NH*": "N to 2 Cu; N to 1 Cu", "H*": "H to 3 Cu", "NH2N*": "N to 3 Cu"}, "along_the_path": {"before": {"eV_against_the_top_on_the_structures_mesh": -1.49, "parting_N1–H2_Å": 1.03, "bonded": "N to 2 Cu; N to 1 Cu"}, "top": {"eV_against_the_top_on_the_structures_mesh": 0.0, "parting_N1–H2_Å": 1.52, "bonded": "N to 3 Cu; H to 2 Cu"}, "after": {"eV_against_the_top_on_the_structures_mesh": -0.82, "parting_N1–H2_Å": 2.87, "bonded": "N to 3 Cu; H to 3 Cu"}}, "at_the_top": {"bonds_to_the_slab_Å": {"N1–Cu(s)": [1.97, 2.04, 2.08], "H2–Cu(s)": [1.72, 1.75]}, "own_bonds_Å": {"N1–N3": 1.34, "N3–H4": 1.02, "N3–H5": 1.02}, "bader_charge_e": -0.47, "bader_charges_e": {"N1": -0.6, "H2": -0.03, "N3": -0.61, "H4": 0.38, "H5": 0.38}, "work_function_eV": {"clean": 5.02, "with_it": 4.1}, "d_band_centre_of_the_bonded_atoms_when_clean_eV": -2.44, "largest_move_of_a_slab_atom_Å": 0.2, "wavenumbers_cm-1": "843i 106 133 198 240 302 393 490 678 1120 1172 1207 1589 3338 3455", "structure_Å": "N1 0.00 0.00 1.36; H2 0.31 1.45 1.03; N3 0.01 -0.25 2.68; H4 0.92 -0.35 3.12; H5 -0.72 0.20 3.24; Cu(s) -1.36 0.66 0.09; Cu(s) 0.09 -1.57 0.05; Cu(s) 1.49 0.65 0.06; Cu(s) 0.11 2.86 0.01"}}, "run_times": ["a search for a fragment's poses with the learned potential PET-MAD (69 atoms): 139 s on 16 vCPUs (AMD EPYC).", "a search for a step's saddles with the learned potential PET-MAD (69 atoms): 582 s on 16 vCPUs (Intel Xeon).", "rev-vdW-DF2 search for a saddle and its ends in our DFT code, with the learned potential PET-MAD choosing the steps (69 atoms): 969 s on 16 vCPUs (Intel Xeon).", "rev-vdW-DF2 relaxation of a slab in our DFT code (64 atoms): 33 s on 16 vCPUs (AMD EPYC).", "rev-vdW-DF2 single point on a slab in our DFT code, with a search for lower electronic states, 3 runs (64 to 69 atoms): 61 to 552 s each on 16 vCPUs (AMD EPYC, Intel Xeon).", "r²SCAN+rVV10 single point on a slab in our DFT code, with a search for lower electronic states, 2 runs (64 to 69 atoms): 156 to 411 s each on 16 vCPUs (AMD EPYC, Intel Xeon).", "optB88-vdW single point on a slab in our DFT code, with a search for lower electronic states, 2 runs (64 to 69 atoms): 51 to 56 s each on 16 vCPUs (AMD EPYC).", "RPBE single point on a slab in our DFT code, with a search for lower electronic states, 2 runs (64 to 69 atoms): 42 to 112 s each on 16 vCPUs (AMD EPYC, Intel Xeon).", "searches for saddles and their ends with a learned potential, and not DFT (69 atoms): 15 s on one shared H100.", "rev-vdW-DF2 force constants of an adsorbate by finite differences in our DFT code (69 atoms): 397 s on 16 vCPUs (AMD EPYC)."]}